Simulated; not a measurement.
{"formula": "FeNi2GaN", "space_group": "P4/mmm", "property": "orbital make-up of the electronic states", "method": {"name": "r²SCAN, with Löwdin's projections of the states", "program": "our DFT code", "known_error": "In our tests on 61 crystals, our DFT code and VASP agreed within 0.05 eV on a centre and 1 point on a share nine times in ten, but another choice of orbitals often changes a share by 10 to 60% of itself, and typically moves a centre by 0.1 eV, or by 0.3 for an early metal's d and 0.7 for a metal's p."}, "notes": ["Our DFT code projects the states on free atoms' orbitals, made orthogonal by Löwdin's method, and our own script averages over energy, so counts and shares are approximate.", "A shell's centre is the mean energy of the middle 80% of its filled states, over all its element's atoms, and its marks are the means around their 10% and 90% points. Its count includes its share of the bonds, so a formally empty shell has one too.", "What a shell has below the lowest energy that is counted, as in the 2s bands of N, O and F, is left out, so its count can be short.", "Energies are from the Fermi level, and states are counted down to −12 eV, or −17 for Ga 4s. A shell may have gaps between its marks, so its centre is a mean and needn't be a level. Weight in a distant band can pull a mark far out, and the centre too.", "Densities of states are of both spins, and are converged to about 5%, except beside narrow peaks and in dips. Those at the Fermi level are averaged over about 0.1 eV, so beside a steep edge they take in its tail.", "The rest of the states lies in shells that aren't named, such as most elements' outer s, or in no orbital, as between the atoms. Most metals' empty p shells aren't projected on, so their neighbours' counts and shares take in part of that weight.", "The remaining notes are on the crystal's structure and ground state.", "r²SCAN can give a metal moments that are too large, or that the real one lacks, and can choose the wrong order."], "structure": {"cell": {"a": 3.759, "c": 3.776}, "sites": [["Fe", "1a", 0, 0, 0], ["Ni", "2e", 0, 0.5, 0.5], ["Ga", "1c", 0.5, 0.5, 0], ["N", "1b", 0, 0, 0.5]], "relaxed_in": "r²SCAN", "starting_structure": "a calculated one from the Alexandria database"}, "values": {"filled_shells": {"Fe 3d": {"electrons_per_atom": 6.7, "centre_eV": -2.9, "lower_mark_eV": -5.9, "upper_mark_eV": -0.8}, "Ni 3d": {"electrons_per_atom": 8.8, "centre_eV": -2.28, "lower_mark_eV": -4.9, "upper_mark_eV": -0.9}, "Ga 4s": {"electrons_per_atom": 1.3, "centre_eV": -7.9, "lower_mark_eV": -9.6, "upper_mark_eV": -4.4}, "Ga 4p": {"electrons_per_atom": 2.5, "centre_eV": -4.09, "lower_mark_eV": -7.5, "upper_mark_eV": -1.6}, "N 2p": {"electrons_per_atom": 4.3, "centre_eV": -6.99, "lower_mark_eV": -8.9, "upper_mark_eV": -3.0}}, "states_at_the_fermi_level_per_eV_per_atom": 0.2, "mean_states_per_eV_per_atom_in_ranges_from_the_fermi_level": {"−1.5 to 0 eV": 0.88, "−0.3 to 0 eV": 0.25, "0 to 0.3 eV": 0.2, "0 to 1.5 eV": 0.5}, "shares_at_the_fermi_level_percent": {"Ni 3d": 44, "Fe 3d": 30, "N 2p": 9, "Ga 4p": 6, "Ga 4s": 4, "the rest": 6}, "states_at_the_fermi_level_per_eV_per_atom_of_its_element": {"Fe 3d": 0.31, "Ni 3d": 0.22, "Ga 4s": 0.042, "Ga 4p": 0.064, "N 2p": 0.094}}, "ground_state": {"method": "r²SCAN", "program": "our DFT code", "energy_above_hull_meV_per_atom": 158, "magnetic_order": "ferromagnetic"}, "notes_on_the_results": {"notes": ["Within 1.5 eV of the Fermi level the density of states, per eV and atom and averaged over about 0.1 eV, is highest (1.47) at the lower end of that range. Within 1.5 eV of the Fermi level it is lowest (0.19) at +0.10 eV."]}, "run_times": {"this_property": ["Our DFT code, r²SCAN single point with density of states (5 atoms, 10×10×10 k-mesh, 5,508-point k-mesh for the density of states, spin-polarised): 33 s on 16 vCPUs (Intel Xeon)."]}}